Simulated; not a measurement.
{"material": "HfO2 with S on 3.12% of the anion sites, stress-free", "series": ["Fluorite oxides with 2 S on anion sites, in a cell of 32 formula units, stress-free: the host changes", "HfO2 with n S on anion sites, in a cell of 32 formula units, stress-free: the number n changes"], "method": "Plane-wave PAW DFT in our DFT code, with static nuclei, in a neutral periodic cell of 32 formula units, Hf32O62S2. Structures were searched with the learned potential PET-MAD, which also proposed the steps, and relaxed on r²SCAN+rVV10's forces at the k-point (¼, ¼, ¼). Values in r²SCAN, PBEsol and LDA are each relaxed again in that functional, on its own lattice, and HSE06's are single points on the r²SCAN+rVV10 structures. Energies, gaps and charges are taken on four k-points that include Γ, after a search for lower electronic states, which also tries spin in the main method, and in the others if the gap is narrow. A gap is between the last filled and the first empty level there, a defect's included. The smooth cutoff is centred at 570 eV, or 510 eV in HSE06. The cell's edges are free and its angles held. The polar phase's long axis is a, its polar and spacer layers alternate along b, and its polar axis is c. Space groups are those of the pure oxides. The starting state was tested for a plateau by relaxing its atoms further, towards 0.001 eV/Å, and then its cell if they moved, and any fall of over 0.5 meV per formula unit was kept. The reversed states and any minimum on a route weren't tested so. Coordinations are Hoppe's effective ones, with their weighted bond lengths. The dopants' and vacancies' sites aren't searched again in the reversed state, so it can differ in energy. Uniform reversal is a climbing elastic band on which the rows of anions along c are held in step, as is the ions' net shift along a and b. The atoms are otherwise free. A barrier is its top over the starting state. That top wasn't tested for a second unstable direction, so a lower way may lie beside it. The polarisation is half the charge that a reversal moves along c, by Berry phases. Those phases, and the images' and the reversed state's energies, are at (¼, ¼, ¼). The steepest slope is the field along c at which the band's own path would run downhill throughout. Nothing is relaxed in a field, so it only estimates the intrinsic coercive field. Real films switch by nuclei and moving walls, at lower fields. The free path holds no atoms, and its barrier depends on the cell's size. It was searched with PET-MAD, on which its way between the saddles rests. The other methods have only the saddle that is highest in the main one.", "known_errors": ["The checks against measurements give mean differences, for r²SCAN+rVV10 unless another method is named. Our marks were set beforehand. A value's is in brackets, and changes between compositions or stresses have to be within 50% of their size, with 80% going the right way.", "The polarisation by the tetragonal route, against spontaneous ones inferred from Y-doped HfO2 films: 12% off on 3 values (mark 20%). This met our marks.", "That polarisation, against √3 times the remanent one of (111) HfO2 films with Ce, Y or Zr: 2.1 times as large on 5 values (mark 20%); the changes are 46% off; 2 of 2 go the right way. This missed our marks. A remanent value counts only the part of a film that is polar and switches.", "The steepest slope of a uniform reversal's energy against its polarisation, on the route where it's least, against the coercive fields along c of (111) HfO2 films with Ce, Y or Zr: 7.7 times as large on 5 values (mark 50%). This missed our marks. Films switch by nuclei and moving walls.", "Barriers have no measured values. Other dopants weren't checked, nor the effects of vacancies or strain.", "VASP's r²SCAN+rVV10 differs by 4% on 22 barriers (of 74 meV per formula unit on average).", "In undoped crystals, on 24 barriers (of 106 meV per formula unit on average), the differences from the RPA are 5% for r²SCAN+rVV10, 7% for r²SCAN, 5% for PBEsol, 9% for LDA and 12% for HSE06.", "The free path is searched twice, the second time harder, and the lower sound one is kept. ", "Our DFT code warns that the Berry phases' mesh is coarse, but 2×2×4 k-points changed 15 polarisations by 0.3% at most.", "Another quasi-random arrangement of the dopants changed 48 uniform barriers by 11% on average, and 37 meV per formula unit at most."], "doubts": ["Some of these results are doubtful; see the notes after them."], "starting_state": {"r²SCAN+rVV10": {"a_b_c_A": [5.262, 5.054, 5.057], "volume_per_cation_site_A3": 33.63, "by_element": {"Hf": {"coordination": 6.7, "bond_A": 2.14, "bader_charge_e": 2.71}, "O": {"coordination": 3.4, "bond_A": 2.135, "bader_charge_e": -1.36}, "S": {"coordination": 3.3, "bond_A": 2.459, "bader_charge_e": -1.15}}, "mean_anion_shifts_from_fluorite_A": {"tetragonal_along_a": 0.362, "polar_along_c": 0.321, "antipolar_along_c": 0.323}}, "gap_eV": {"r²SCAN+rVV10": 3.31, "HSE06": 4.18}}, "uniform_reversal": {"by the tetragonal structure": {"motion": "The threefold oxygens go back through their fluorite sites, and the same layers end polar.", "barrier_meV_per_formula_unit": {"r²SCAN+rVV10": 106.1, "r²SCAN": 95.8, "PBEsol": 98.2, "LDA": 106.2, "HSE06": 92.0}, "polarisation_uC_per_cm2": {"r²SCAN+rVV10": 59.4, "r²SCAN": 57.2, "PBEsol": 59.5, "LDA": 62.0}, "steepest_slope_as_a_field_there_and_back_MV_per_cm": {"r²SCAN+rVV10": [19.8, 21.8], "r²SCAN": [17.2, 19.4], "PBEsol": [18.7, 20.1], "LDA": [21.2, 22.4]}, "reversed_state's_energy_meV_per_formula_unit": {"r²SCAN+rVV10": 0.0, "r²SCAN": 0.0, "PBEsol": 0.0, "LDA": 0.0}, "r²SCAN+rVV10": {"tetragonal_minimum": "a distorted one, in which only 41% of the Hf and Zr that could have eight bonds keep them", "anions'_mean_travel_against_the_cations_A": 0.642, "effective_charge_of_an_anion_over_that_travel_e": -1.94, "images": {"charge_switched_uC_per_cm2": [0.0, 8.7, 18.0, 27.3, 36.9, 47.4, 56.6, 66.7, 78.4, 89.8, 100.4, 110.1, 118.7], "energy_meV_per_formula_unit": [0.0, 17.8, 53.4, 87.0, 97.7, 88.7, 79.1, 93.7, 106.0, 96.6, 64.2, 20.9, 0.0], "largest_force_left_eV_per_A": 0.08}}, "top": {"r²SCAN+rVV10": {"a_b_c_A": [5.26, 5.103, 5.095], "volume_per_cation_site_A3": 34.19, "by_element": {"Hf": {"coordination": 6.2, "bond_A": 2.126, "bader_charge_e": 2.72}, "O": {"coordination": 3.2, "bond_A": 2.124, "bader_charge_e": -1.36}, "S": {"coordination": 3.6, "bond_A": 2.472, "bader_charge_e": -1.15}}, "mean_anion_shifts_from_fluorite_A": {"tetragonal_along_a": 0.32, "polar_along_c": -0.103, "antipolar_along_c": -0.069}}, "gap_eV": {"r²SCAN+rVV10": 3.0, "HSE06": 3.83}}}, "with the layers changing roles": {"motion": "The spacer layers turn polar as the polar ones turn into spacers. Halfway is the Pbcn structure, or the tetragonal one where the antipolar shift vanishes.", "barrier_meV_per_formula_unit": {"r²SCAN+rVV10": 93.3, "r²SCAN": 66.8, "PBEsol": 90.7, "HSE06": 56.3}, "HSE06_along_the_band": {"about": "The r²SCAN+rVV10 top is image 4, where the start is 0. HSE06 was run on each inner image whose r²SCAN+rVV10 energy over the start is positive and exceeds 80% of HSE06's at that top, and its highest counts as its top. Its own path wasn't relaxed.", "energy_by_image_meV_per_formula_unit": {"2": 33.1, "3": 56.3, "4": 56.3, "5": 31.5, "6": -0.2, "7": -15.5, "8": 5.3, "9": 29.1, "10": 38.7, "11": 34.7}}, "polarisation_uC_per_cm2": {"r²SCAN+rVV10": 54.9, "r²SCAN": 52.3, "PBEsol": 55.2, "LDA": 58.1}, "steepest_slope_as_a_field_there_and_back_MV_per_cm": {"r²SCAN+rVV10": [16.2, 14.9], "r²SCAN": [18.9, 17.8], "PBEsol": [15.9, 15.0]}, "reversed_state's_energy_meV_per_formula_unit": {"r²SCAN+rVV10": 40.6, "r²SCAN": 34.7, "PBEsol": 36.0, "LDA": 41.3}, "no_field": "In LDA the band takes another way, or is too irregular for one.", "antipolar_shift_near_halfway_A": {"r²SCAN+rVV10": 0.36, "r²SCAN": 0.37, "PBEsol": 0.35, "LDA": 0.2}, "r²SCAN+rVV10": {"anions'_mean_travel_against_the_cations_A": 0.592, "effective_charge_of_an_anion_over_that_travel_e": -1.94, "images": {"charge_switched_uC_per_cm2": [0.0, 8.7, 18.8, 30.6, 42.9, 53.5, 60.6, 65.8, 70.7, 78.9, 89.2, 99.9, 109.7], "energy_meV_per_formula_unit": [0.0, 14.3, 47.7, 81.1, 93.4, 82.5, 61.5, 52.0, 62.8, 72.8, 68.4, 52.4, 40.6], "largest_force_left_eV_per_A": 0.05}}, "top": {"r²SCAN+rVV10": {"a_b_c_A": [5.476, 5.05, 5.13], "volume_per_cation_site_A3": 35.47, "by_element": {"Hf": {"coordination": 5.8, "bond_A": 2.1, "bader_charge_e": 2.72}, "O": {"coordination": 3.0, "bond_A": 2.099, "bader_charge_e": -1.36}, "S": {"coordination": 3.5, "bond_A": 2.455, "bader_charge_e": -1.17}}, "mean_anion_shifts_from_fluorite_A": {"tetragonal_along_a": 0.446, "polar_along_c": 0.1, "antipolar_along_c": 0.281}}, "gap_eV": {"r²SCAN+rVV10": 3.51, "HSE06": 4.38}}}, "across the cation planes": {"motion": "The threefold oxygens go on through a plane of cations, by the Pbcm structure. That moves charge the opposite way to the other two routes.", "barrier_meV_per_formula_unit": {"r²SCAN+rVV10": 118.8, "r²SCAN": 128.5, "PBEsol": 121.4, "LDA": 119.7, "HSE06": 142.2}, "polarisation_uC_per_cm2": {"r²SCAN+rVV10": 61.1, "r²SCAN": 62.6, "PBEsol": 61.0, "LDA": 60.6}, "steepest_slope_as_a_field_there_and_back_MV_per_cm": {"r²SCAN+rVV10": [14.0, 14.0], "r²SCAN": [14.6, 14.6], "PBEsol": [14.4, 14.4], "LDA": [14.8, 14.7]}, "reversed_state's_energy_meV_per_formula_unit": {"r²SCAN+rVV10": 0.1, "r²SCAN": 0.1, "PBEsol": 0.1, "LDA": 0.1}, "r²SCAN+rVV10": {"anions'_mean_travel_against_the_cations_A": 0.622, "effective_charge_of_an_anion_over_that_travel_e": -2.06, "images": {"charge_switched_uC_per_cm2": [0.0, 7.6, 18.0, 31.1, 45.7, 61.1, 76.5, 91.1, 104.2, 114.6, 122.2], "energy_meV_per_formula_unit": [0.0, 8.6, 35.0, 72.7, 105.6, 118.7, 105.6, 72.7, 35.1, 8.7, 0.1], "largest_force_left_eV_per_A": 0.04}}, "top": {"r²SCAN+rVV10": {"a_b_c_A": [5.298, 5.007, 4.987], "volume_per_cation_site_A3": 33.08, "by_element": {"Hf": {"coordination": 6.1, "bond_A": 2.121, "bader_charge_e": 2.7}, "O": {"coordination": 3.1, "bond_A": 2.108, "bader_charge_e": -1.36}, "S": {"coordination": 3.8, "bond_A": 2.543, "bader_charge_e": -1.19}}, "mean_anion_shifts_from_fluorite_A": {"tetragonal_along_a": 0.37, "polar_along_c": 0.623, "antipolar_along_c": 0.623}}, "gap_eV": {"r²SCAN+rVV10": 3.33, "HSE06": 4.16}}}}, "easiest_uniform_route": {"r²SCAN+rVV10": "with the layers changing roles", "r²SCAN": "with the layers changing roles", "PBEsol": "with the layers changing roles", "HSE06": "with the layers changing roles"}, "lowest_free_path_found": {"search": "PET-MAD relaxed 14 paths, towards 3 reversed states. The one that was kept, by its r²SCAN+rVV10 top, began as the route across the cation planes, taken by single rows of oxygen. It has 7 high summits in PET-MAD, of which r²SCAN+rVV10 refined 1.", "barrier_meV_per_formula_unit": {"r²SCAN+rVV10": 40.5, "r²SCAN": 39.8, "PBEsol": 36.0, "LDA": 39.0, "HSE06": 42.7}, "PET-MAD": {"deepest_well_on_the_way_under_both_polar_states_meV_per_formula_unit": 35}, "r²SCAN+rVV10": {"barrier_eV_per_cell": 1.3, "barrier_over_the_lowest_uniform_one": 0.43, "rows_of_oxygen_at_the_top": {"under a fifth of the way": 0, "on their way": 5, "over four fifths of the way": 3}}, "top": {"r²SCAN+rVV10": {"a_b_c_A": [5.264, 5.033, 5.088], "volume_per_cation_site_A3": 33.7, "by_element": {"Hf": {"coordination": 6.5, "bond_A": 2.133, "bader_charge_e": 2.71}, "O": {"coordination": 3.3, "bond_A": 2.127, "bader_charge_e": -1.36}, "S": {"coordination": 3.8, "bond_A": 2.525, "bader_charge_e": -1.18}}, "mean_anion_shifts_from_fluorite_A": {"tetragonal_along_a": 0.326, "polar_along_c": 0.752, "antipolar_along_c": 0.75}}, "gap_eV": {"r²SCAN+rVV10": 3.44, "HSE06": 4.3}}}, "changes": {"from": "HfO2, stress-free", "the barrier to uniform reversal by the tetragonal structure, in meV per formula unit": {"r²SCAN+rVV10": 20.5, "r²SCAN": 11.2, "PBEsol": 18.4, "LDA": 27.3, "HSE06": 11.8, "methods_agree_on_the_sign": "yes"}, "the barrier to uniform reversal with the layers changing roles, in meV per formula unit": {"r²SCAN+rVV10": 0.5, "r²SCAN": 1.3, "PBEsol": 0.4, "HSE06": 4.3, "methods_agree_on_the_sign": "too close to tell among these, but there is no value in LDA"}, "the barrier to uniform reversal across the cation planes, in meV per formula unit": {"r²SCAN+rVV10": -48.9, "r²SCAN": -53.5, "PBEsol": -49.1, "LDA": -46.5, "HSE06": -57.9, "methods_agree_on_the_sign": "yes"}, "the barrier on the lowest free path found, in meV per formula unit": {"r²SCAN+rVV10": -20.4, "r²SCAN": -25.6, "PBEsol": -24.0, "LDA": -20.7, "methods_agree_on_the_sign": "yes"}, "the polarisation that reverses by the tetragonal structure, in μC/cm²": {"r²SCAN+rVV10": 5.5, "r²SCAN": 5.0, "PBEsol": 5.1, "LDA": 5.1, "methods_agree_on_the_sign": "yes"}, "the polarisation that reverses across the cation planes, in μC/cm²": {"r²SCAN+rVV10": -7.1, "r²SCAN": -6.7, "PBEsol": -6.7, "LDA": -6.8, "methods_agree_on_the_sign": "yes"}}, "r²SCAN+rVV10_structure_at_the_top_with_the_layers_changing_roles": {"cell_A": [[10.952, 0.0, 0.0], [0.0, 10.1, 0.0], [0.0, 0.0, 10.261]], "fractional_positions": {"Hf": "0.0270 0.0018 0.0114; 0.0175 0.9985 0.5181; 0.9453 0.2229 0.2791; 0.9852 0.2435 0.7636; 0.0187 0.5131 0.9929; 0.0185 0.4975 0.5236; 0.9668 0.7486 0.2573; 0.9856 0.7474 0.7595; 0.2238 0.0016 0.2682; 0.2355 0.0097 0.7588; 0.2660 0.2398 0.0002; 0.2768 0.2527 0.5143; 0.2092 0.5396 0.2833; 0.2377 0.5090 0.7600; 0.2783 0.7516 0.0131; 0.2722 0.7560 0.5239; 0.5212 0.0093 0.0077; 0.5210 0.9950 0.5237; 0.4923 0.2365 0.2623; 0.4853 0.2448 0.7610; 0.5208 0.4983 0.0234; 0.5234 0.5014 0.5137; 0.4807 0.7561 0.2688; 0.4858 0.7400 0.7680; 0.7205 0.9941 0.2609; 0.7366 0.0041 0.7651; 0.7714 0.2434 0.0105; 0.7642 0.2534 0.5280; 0.7308 0.5009 0.2597; 0.7307 0.5042 0.7664; 0.7698 0.7397 0.0071; 0.7711 0.7471 0.5156", "O": "0.1685 0.1066 0.1118; 0.0751 0.1153 0.3697; 0.1502 0.1360 0.6236; 0.1052 0.1376 0.8768; 0.1798 0.4112 0.4492; 0.0706 0.4039 0.6907; 0.1797 0.4030 0.9210; 0.1511 0.6412 0.1211; 0.0694 0.6308 0.3769; 0.1519 0.6343 0.6209; 0.1026 0.6362 0.8653; 0.0637 0.8950 0.1760; 0.1664 0.8896 0.4297; 0.0799 0.8971 0.6768; 0.1788 0.8974 0.9193; 0.4115 0.1299 0.1161; 0.3273 0.1366 0.3610; 0.3991 0.1155 0.6225; 0.3537 0.1152 0.8712; 0.4344 0.3448 0.4407; 0.3259 0.3498 0.6858; 0.4330 0.3494 0.9195; 0.4230 0.6515 0.1136; 0.3386 0.6373 0.3778; 0.4026 0.6161 0.6281; 0.3490 0.6217 0.8751; 0.3190 0.8598 0.1776; 0.4132 0.8688 0.4248; 0.3318 0.8582 0.6790; 0.4291 0.8577 0.9211; 0.6525 0.1292 0.1265; 0.5799 0.1068 0.3734; 0.6503 0.1257 0.6262; 0.6043 0.1323 0.8734; 0.5877 0.3862 0.1733; 0.6736 0.3907 0.4235; 0.5831 0.3896 0.6721; 0.6775 0.3946 0.9246; 0.6610 0.6214 0.1198; 0.5812 0.6159 0.3644; 0.6526 0.6285 0.6242; 0.6020 0.6297 0.8777; 0.5688 0.8986 0.1698; 0.6600 0.8754 0.4175; 0.5816 0.8880 0.6788; 0.6797 0.8963 0.9245; 0.8966 0.1050 0.1245; 0.8147 0.1210 0.3816; 0.9013 0.1209 0.6242; 0.8534 0.1178 0.8732; 0.8170 0.3439 0.1776; 0.9187 0.3506 0.4381; 0.8269 0.3555 0.6841; 0.9257 0.3518 0.9257; 0.9035 0.6160 0.1193; 0.8306 0.6274 0.3706; 0.9026 0.6229 0.6226; 0.8549 0.6141 0.8721; 0.8124 0.8447 0.1736; 0.9132 0.8630 0.4211; 0.8301 0.8579 0.6741; 0.9288 0.8501 0.9246", "S": "0.0799 0.3712 0.1761; 0.3435 0.3951 0.1671"}}, "notes_on_the_results": {"doubts": ["In LDA the band with the layers changing roles settled on another way than in r²SCAN+rVV10, so its top (113.1 meV per formula unit) isn't counted as this route's barrier.", "The free path's top lies at 1.46 eV a cell in PET-MAD and 1.30 in r²SCAN+rVV10, where an atom has moved 0.56 Å from the path. So the search is a poor guide here, and it wasn't tested that this saddle still joins the two states."]}, "run_times": ["tighter r²SCAN+rVV10 relaxations of the phases in our DFT code, 5 runs (96 atoms): 69 to 96 s each on 8 vCPUs (AMD EPYC 9755).", "one route's r²SCAN+rVV10 relaxations and elastic bands in our DFT code, with starts and steps from PET-MAD, 4 runs (96 atoms): 795 to 1,362 s each on 8 vCPUs (AMD EPYC 9755).", "a search for paths with PET-MAD, and its r²SCAN+rVV10 saddles in our DFT code, 2 runs (96 atoms): 1,579 to 1,812 s each on 16 vCPUs (Intel Xeon 6975P-C).", "r²SCAN+rVV10 single points in our DFT code, with a search for lower electronic states and Bader charges (96 atoms): 2,863 s on 8 vCPUs (AMD EPYC 9755).", "the phases, bands and saddle relaxed again in r²SCAN, in our DFT code, with steps from PET-MAD (96 atoms): 2,601 s on 8 vCPUs (AMD EPYC 9755).", "tighter r²SCAN relaxations of the phases in our DFT code (96 atoms): 382 s on 8 vCPUs (AMD EPYC 9755).", "r²SCAN single points in our DFT code, with a search for lower electronic states (96 atoms): 1,039 s on 8 vCPUs (AMD EPYC 9755).", "the phases, bands and saddle relaxed again in PBEsol, in our DFT code, with steps from PET-MAD (96 atoms): 1,847 s on 8 vCPUs (AMD EPYC 9755).", "tighter PBEsol relaxations of the phases in our DFT code (96 atoms): 338 s on 8 vCPUs (AMD EPYC 9755).", "PBEsol single points in our DFT code, with a search for lower electronic states (96 atoms): 294 s on 8 vCPUs (AMD EPYC 9755).", "the phases, bands and saddle relaxed again in LDA, in our DFT code, with steps from PET-MAD (96 atoms): 4,144 s on 8 vCPUs (AMD EPYC 9755).", "tighter LDA relaxations of the phases in our DFT code (96 atoms): 319 s on 8 vCPUs (AMD EPYC 9755).", "LDA single points in our DFT code, with a search for lower electronic states (96 atoms): 225 s on 8 vCPUs (AMD EPYC 9755).", "HSE06 single points in our DFT code, with a search for lower electronic states, 2 runs (96 atoms): 82 to 97 s each on one H100.", "r²SCAN+rVV10 single points in our DFT code, with a search for lower electronic states and Berry phases (96 atoms): 2,713 s on 8 vCPUs (AMD EPYC 9755).", "r²SCAN single points in our DFT code, with a search for lower electronic states and Berry phases (96 atoms): 3,063 s on 8 vCPUs (AMD EPYC 9755).", "PBEsol single points in our DFT code, with a search for lower electronic states and Berry phases (96 atoms): 778 s on 8 vCPUs (AMD EPYC 9755).", "LDA single points in our DFT code, with a search for lower electronic states and Berry phases (96 atoms): 727 s on 8 vCPUs (AMD EPYC 9755)."]}